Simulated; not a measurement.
{"material": "amorphous Si₅₅B₄₅ oxynitride with 10% N", "nominal_atomic_percent": {"B": 16.73, "N": 6.28, "O": 56.55, "Si": 20.44}, "how_its_cells_were_made": "The learned potential PET-MAD-S 1.6 cooled 6 melts of about 99 atoms (starting temperature 4200 to 4500 K) at 110 to 120 K/ps, with its pressure corrected to DFT's, to 45% of their starting temperature, and then to 300 K in a few ps. VASP, in r²SCAN+rVV10 without spin, then relaxed each glass's atoms and volume at 0 K. Springs kept the hot anions from pairing. So fast a quench leaves more disorder than a real glass has, and the composition may really crystallise or unmix.", "caution": "Some of these results are doubtful; see the notes after them.", "cell": "Number 3 of 6. One cell's values scatter about the glass's.", "atoms_in_the_cell": {"B": 17, "N": 7, "O": 57, "Si": 21}, "structure": {"method": "A learned potential's quench, last relaxed in r²SCAN+rVV10 by our DFT code.", "cubic_cell_side_angstrom": 10.981, "positions_angstrom": {"B": [[9.72, 8.61, 1.88], [2.89, 0.32, 4.32], [1.29, 3.18, 8.74], [2.42, 6.18, 5.61], [7.09, 6.44, 4.05], [8.66, 0.52, 7.17], [4.79, 6.73, 5.18], [4.67, 9.81, 4.41], [7.6, 6.91, 8.51], [4.61, 1.02, 7.12], [1.26, 4.71, 4.07], [1.41, 7.16, 10.15], [5.83, 5.08, 7.92], [3.5, 5.88, 0.84], [1.91, 6.66, 2.67], [2.29, 2.64, 3.85], [7.6, 8.19, 10.42]], "N": [[4.42, 5.58, 8.05], [8.25, 7.69, 9.29], [6.48, 3.77, 7.93], [6.57, 6.35, 7.79], [1.61, 7.97, 3.2], [2.48, 10.71, 3.09], [3.05, 6.56, 1.82]], "O": [[7.97, 2.74, 1.57], [1.17, 0.47, 0.76], [2.85, 10.46, 9.0], [10.8, 7.29, 5.23], [9.07, 7.55, 1.3], [2.29, 6.7, 9.3], [4.24, 8.78, 3.59], [0.51, 9.78, 4.98], [1.48, 1.87, 9.09], [3.77, 10.59, 5.13], [10.08, 1.26, 2.21], [9.89, 8.58, 3.23], [5.38, 1.81, 6.32], [5.09, 10.28, 10.38], [4.65, 8.42, 8.65], [3.6, 6.11, 4.92], [7.63, 9.53, 10.72], [8.63, 2.5, 9.23], [6.78, 7.41, 0.3], [5.41, 3.41, 1.43], [10.15, 9.7, 1.2], [4.85, 7.7, 6.16], [5.99, 10.21, 4.35], [2.51, 1.57, 4.66], [7.09, 3.56, 5.31], [9.54, 4.34, 6.16], [7.02, 4.17, 10.48], [8.21, 5.71, 4.35], [7.11, 7.39, 3.06], [5.91, 6.19, 4.68], [8.53, 0.05, 8.45], [2.3, 4.06, 9.03], [1.05, 0.21, 7.15], [0.1, 8.78, 7.36], [7.1, 0.97, 10.58], [6.31, 10.59, 1.76], [8.87, 4.91, 8.65], [0.6, 7.55, 10.96], [1.16, 5.54, 3.0], [9.55, 10.88, 6.34], [7.86, 0.94, 3.5], [7.4, 5.28, 1.74], [1.53, 5.19, 5.33], [3.23, 3.08, 2.93], [0.14, 3.58, 8.13], [5.14, 10.9, 7.78], [9.82, 0.74, 10.64], [9.2, 3.24, 3.81], [7.95, 1.61, 6.75], [3.35, 1.46, 7.38], [3.02, 9.5, 1.12], [2.08, 7.14, 6.52], [1.14, 3.36, 3.97], [5.29, 1.49, 3.21], [10.85, 6.16, 7.64], [3.69, 1.28, 1.1], [3.89, 5.26, 10.73]], "Si": [[8.52, 4.22, 4.91], [5.04, 7.2, 7.69], [2.16, 0.71, 8.18], [0.02, 10.17, 6.48], [7.6, 6.89, 1.6], [0.22, 8.42, 4.13], [10.12, 4.73, 7.62], [2.87, 9.05, 2.72], [0.45, 7.34, 6.72], [2.59, 0.1, 1.42], [8.51, 0.99, 9.77], [6.41, 0.31, 3.22], [4.43, 2.32, 2.14], [8.8, 2.05, 2.79], [6.94, 3.88, 1.08], [10.56, 0.27, 1.0], [3.22, 5.34, 9.21], [6.72, 2.65, 6.59], [7.75, 3.81, 9.1], [4.42, 10.01, 8.95], [6.48, 10.56, 0.16]]}}, "density": {"method": "The volume that VASP's r²SCAN+rVV10 gave after the learned potential's quench.", "known_error": "It was 4% from the measured density (root mean square) in 45 oxide glasses and dense films.", "g_per_cm3": 2.24}, "thermal_conductivity": {"method": "Calculated by the harmonic theory of Allen and Feldman, in r²SCAN+rVV10 without spin, by our plane-wave PAW DFT code. That relaxed the cell's atoms again at its volume, to 0.003 eV/Å, and found its force constants by perturbation theory, at 500 eV and Γ. They were interpolated to 4×4×4 wavevectors, with the long-ranged forces of the Born charges. A mode's diffusivity sums its couplings to the others by the heat flux, and we gave that sum's delta function a Gaussian's standard deviation of 1.7 meV, which is four spacings of the lower half of the modes. The modes have Bose–Einstein statistics, and the structure is frozen at every temperature. Anharmonicity, the long free paths of sound waves, any electrons' heat and a film's interfaces are left out.", "known_error": "It usually reads low, and it failed its check on films. For about 55 bulk oxide glasses at room temperature, it gave a median 0.8 of the measured value, and 0.65 to 1.1 for eight in ten. About a quarter of those were measured as diffusivities, which we multiplied by our own heat capacities. For 19 oxide and nitride films the median was 0.8 too, but that range was 0.5 to 1.6, and it predicted the changes between one laboratory's films no better than assuming none. In–Zn and In–Ga–Zn oxides read 0.45 to 0.75, and no oxide of Hf or Zr could be checked. Other temperatures are nearly unchecked, and the cold values can be much lower still, as Si₃N₄'s was at 100 K.", "at_300_k_w_per_m_k": 0.767, "along_x_y_and_z_at_300_k_w_per_m_k": [0.728, 0.914, 0.659], "by_temperature_w_per_m_k": {"100 K": 0.379, "150 K": 0.521, "200 K": 0.626, "250 K": 0.705, "300 K": 0.767, "400 K": 0.857, "500 K": 0.917, "600 K": 0.958}}, "dielectric_response": {"method": "Perturbation theory in r²SCAN+rVV10 by our DFT code, on a shifted 2×2×2 mesh, with the ions' part from the harmonic modes at Γ. One soft mode can dominate that part in a cell.", "known_error": "These weren't themselves checked against measurements. In 356 oxide cells both constants were a median 2% above those of a method in VASP, whose static constant erred by about 25% against measured oxides. That one was 1.6 to 1.8 times too high for five of nine films with much La or Zr, and only 0.4 to 0.6 of the four highest measured constants, those of Nb₂O₅, SrTa₂O₆, LaLuO₃ and a bismuth borate.", "electronic_dielectric_constant": 2.36, "static_dielectric_constant": 4.23, "mean_born_charges_e": {"B": 2.13, "N": -1.86, "O": -1.61, "Si": 3.25}}, "notes_on_the_results": {"caution": ["In this cell, as last relaxed in r²SCAN+rVV10 by our DFT code, boron has only two neighbours within 2 Å at 3 of 17 sites. The learned potential's fast quench often leaves such atoms, which a real glass needn't have. In r²SCAN+rVV10, cells with them typically have a harmonic mode at 1,800 to 2,100 cm⁻¹, which cells without them lack."]}, "run_times": ["r²SCAN+rVV10 relaxation, perturbation theory with a field and Allen–Feldman sums in our DFT code (102 atoms): 416 s on 16 vCPUs (AMD EPYC)."]}